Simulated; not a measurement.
{"formula": "La2Au4ZnSi3", "space_group": "P-4m2", "property": "Bader charges", "method": {"name": "r²SCAN, with Bader's analysis of the density", "program": "our DFT code", "known_error": "In our tests on over 100 crystals, our DFT code's and VASP's mean charges of an element differed by 0.01 e in the median, and by about 0.3 e at most, in perchlorates, where our DFT code's match a calculation with all the electrons."}, "notes": ["Sites are numbered by element in the order of the structure's list, and are given only where an element's atoms differ by 0.05 e or more.", "A Bader charge is not an oxidation state: in a salt it's usually smaller, and in an alloy it also counts how the atoms share the space.", "Our own script averages the atoms' charges, and gives any maximum of the density on a bond between two like atoms of a non-metal or metalloid to those atoms.", "Electrons between the atoms, as in an electride, count as an atom's unless the density has a maximum there.", "The values leave out spin–orbit coupling."], "values": {"mean_charges_e": {"La": 1.63, "Au": -1.13, "Zn": 0.34, "Si": 0.3}, "charges_of_unlike_sites_e": {"Au1": -0.92, "Au2": -0.9, "Au3": -1.35}, "mean_basin_volumes_Å3": {"La": 21.4, "Au": 23.6, "Zn": 13.8, "Si": 15.6}}, "structure": {"cell": {"a": 4.372, "c": 10.355}, "sites": [["La", "2g", 0, 0.5, 0.2478], ["Au", "1a", 0, 0, 0], ["Au", "1b", 0.5, 0.5, 0], ["Au", "2g", 0, 0.5, 0.6294], ["Zn", "1c", 0.5, 0.5, 0.5], ["Si", "1d", 0, 0, 0.5], ["Si", "2g", 0, 0.5, 0.8667]], "relaxed_in": "r²SCAN", "starting_structure": "a calculated one from the Alexandria database"}, "ground_state": {"method": "r²SCAN", "program": "our DFT code", "energy_above_hull_meV_per_atom": 0, "magnetic_order": "none"}, "run_times": {"this_property": ["Our DFT code, r²SCAN single point with Bader charges (10 atoms, 432 k-points): 35 s on 4 vCPUs (AMD EPYC)."]}}